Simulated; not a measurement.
{"property": "adsorption energy", "adsorbate": "pyrrole", "adsorbate_name": "pyrrole", "adsorbate_formula": "C4H5N", "surface": "α-cristobalite SiO₂(101) with 4.9 single silanols per nm²", "series": ["Adsorption of aromatic rings on α-cristobalite SiO₂(101) with 4.9 single silanols per nm², changing the ring", "Adsorption of pyrrole on hydroxylated crystalline oxides, changing the oxide", "Adsorption of pyrrole on hydroxylated SiO₂, changing its form and face", "Adsorption of pyrrole on the metals, nitrides and oxides that meet in selective deposition, changing the surface"], "definition": "The energy of the slab with one adsorbate, less those of the relaxed clean slab and the free adsorbate, so that a negative one means binding. It has no zero-point, thermal or spin–orbit term.", "method": "Plane-wave PAW DFT, with a dipole correction and Gaussian smearing of 0.01 eV, extrapolated to none. r²SCAN+rVV10 relaxed the slabs at a cutoff of 570 eV with the Γ point. rev-vdW-DF2, RPBE-D3, HSE06-D3 and ωB97M-V are self-consistent single points on those structures, at 510 eV (570 for ωB97M-V). D3 is the dftd3 library's, with zero damping for RPBE and Becke–Johnson damping for HSE06. The free adsorbate is in a box, at Γ, relaxed from a conformer that the learned potential OrbMol chose. The DFT code's cutoffs are the middle of a smooth edge, and its single points have its search for lower electronic states. The slab's runs have no spin, and that with the adsorbate was tested for a magnetic state.", "slab": "The slab was cut from the bulk crystal, with two sheets of tetrahedra. Its lowest layers are held at the bulk's places, and their cut bonds are capped with H. Its top was annealed with the learned potential PET-MAD-S 1.6, and r²SCAN+rVV10 then chose among several forms. Its cell has 64 O, 32 Si and 16 H, and one adsorbate on one side, which is 0.61 per nm².", "search": "The learned potential PET-MAD with D3 and another learned potential proposed poses from 240 starts and 52 further moves. DFT took a few steps in 10 trials, and went on to relax 4. The search was for the whole molecule, and didn't look for its reactions, whose products may lie much lower. Starts were put in contact, so a barrier may lie between the gas and a structure here.", "known_errors": "Against 14 measured energies of small molecules on hydroxylated silica, r²SCAN+rVV10 failed our check. It missed them by 0.51 eV on average (95% of their mean), mostly binding too strongly, and changes between like cases by 0.30 eV (326%). The other methods' errors in the energies were 83% in rev-vdW-DF2, 78% in RPBE-D3, 101% in HSE06-D3 and 93% in ωB97M-V. All but one of those cases set a powder against the best site of a small patch of glass, which has deep hollows and strained Si. They leave out additions across a Si–O bond, by a rule made after the first results. On quartz, the one crystal, r²SCAN+rVV10's error was 5%. In 76 adsorptions of molecules on silicon and, less often, its oxide and nitride, mostly weak ones, the mean differences from our values corrected to CCSD(T) were 8% (0.05 eV) for r²SCAN+rVV10, 10% for rev-vdW-DF2, 12% for ωB97M-V, 15% for RPBE-D3 and 17% for HSE06-D3. In 70 random cases, two searches that were at least as thorough as this one differed by over 0.05 eV in five (by up to 1.2 eV, or about 50%), and in a sixth only one of them found a minimum with the molecule whole. So a lower structure is missed in a few per cent or more. In 25 cases, 1.3 to 2 times the area moved the energy by 0.02 eV on average (1%), and 0.19 at most. In 27 cases on nine crystalline faces, a slab half as thick again moved it by 0.01 eV on average (1%) and 0.08 at most, but on rutile TiO₂(110) the thickness moved it by up to 0.3 eV (12%).", "adsorption_energy_eV": {"r²SCAN+rVV10": -0.76, "rev-vdW-DF2": -0.69, "RPBE-D3": -0.7, "HSE06-D3": -0.79, "ωB97M-V": -0.75}, "agreement": "The 5 functionals agree on the sign. They span 0.10 eV, or 13% of r²SCAN+rVV10's value.", "log10_of_the_desorption_rate_per_s": {"about": "Only an estimate, which takes the binding energy for the barrier. Its prefactor of 1e16 per second is assumed, and could be off by two or three powers of ten. Each 0.1 eV of error in the energy is about another, and r²SCAN+rVV10 mostly binds too strongly, so the true rate is probably higher, and may lie outside the range. A reaction may come first.", "150 °C": {"r²SCAN+rVV10": 7, "range_over_the_functionals": [7, 8]}, "300 °C": {"r²SCAN+rVV10": 9, "range_over_the_functionals": [9, 10]}}, "in_r²SCAN+rVV10": {"geometry": {"about": "A bond here is a distance within 0.4 Å of the sum of two covalent radii, or 0.3 Å with H.", "binding": "No atom of it is within bonding distance of the surface. It donates 1 hydrogen bond.", "hydrogen_bonds_ang": [{"adsorbate N–H···O": 1.96}], "height_of_its_lowest_C_over_the_outermost_O_ang": 1.44, "its_most_changed_bonds_free_and_adsorbed_ang": {"N–H": [[1.003, 1.015]]}, "largest_move_in_the_slab_but_for_H_ang": {"O": 0.31}, "shortest_distance_to_its_periodic_images_ang": 8.67}, "parts_of_the_energy_eV": {"straining_the_slab": 0.15, "straining_the_adsorbate": 0.01, "joining_the_two_in_those_shapes": -0.92}, "rVV10's_term_within_the_whole_eV": -0.2, "bader_charges_e": {"net_on_the_adsorbate's_atoms": 0.05, "at_its_closest_bonds_before_and_after": {"adsorbate H (which had bonds to 1 N)": [0.42, 0.49], "surface O (which had bonds to 1 H and 1 Si)": [-1.46, -1.46]}}, "dipole_of_the_free_adsorbate_debye": 1.89, "shift_of_the_vacuum_level_on_adsorption_eV": -0.06, "other_relaxed_structures": [{"binding": "No atom of it is within bonding distance of the surface, and it has no ordinary hydrogen bond.", "energy_from_the_same_zero_eV": -0.68}], "structure": {"about": "In Å, from the slab's nearest atom, with z along the outward normal.", "cell_ang": [[12.857, 0.0, 0.0], [-2.052, 12.692, 0.0], [0.0, 0.0, 29.0]], "adsorbate": ["C -4.15 1.67 2.45", "C -3.20 2.58 2.99", "C -1.96 2.19 2.54", "N -2.13 1.08 1.76", "C -3.45 0.75 1.70", "H -5.21 1.67 2.63", "H -3.40 3.42 3.64", "H -0.98 2.59 2.73", "H -1.39 0.61 1.24", "H -3.79 -0.10 1.14"], "nearest_atoms_of_the_slab": ["O 0.00 0.00 0.00", "H -3.90 2.88 0.70", "H -1.13 3.41 0.62", "O -4.27 -1.11 -1.09", "H 0.91 0.19 0.28", "O -0.24 3.67 0.35", "O -3.73 3.39 -0.12", "O -3.10 1.25 -1.62", "Si -3.21 -0.31 -2.03", "Si -0.20 -0.56 -1.52", "O -1.75 -0.93 -1.75", "Si -5.54 -2.12 -1.18", "O -5.87 -2.83 0.24", "Si -3.94 2.63 -1.55"]}}, "orbital_levels_from_the_vacuum_eV": {"about": "A thin slab's edges differ from a thick crystal's, and may be those of either face. An empty level within 1.2 eV of the vacuum is left out.", "r²SCAN+rVV10": {"clean_slab_over_the_whole_zone": {"highest_filled": -8.31, "lowest_empty": -1.59}, "free_adsorbate": {"highest_filled": -5.29}, "with_the_adsorbate_on_the_mesh": {"highest_filled": -5.9, "lowest_empty": -1.5, "shares_of_those_on_the_adsorbate": [0.94, 0.04]}}, "HSE06": {"clean_slab_over_the_whole_zone": {"highest_filled": -9.17, "lowest_empty": -1.4}, "free_adsorbate": {"highest_filled": -5.79}, "with_the_adsorbate_on_the_mesh": {"highest_filled": -6.36, "lowest_empty": -1.31, "shares_of_those_on_the_adsorbate": [0.94, 0.08]}}}, "runs_below": "They are those on the slab with its adsorbate, and any that ran out of memory. The references' had like inputs, and are left out with their warnings. The first steps were stopped after six on purpose, which the DFT code can call a failure.", "run_times": ["relaxations with a learned potential, and not DFT (122 atoms): 52 s on one shared H100.", "search for poses with the learned potential PET-MAD-S 1.6.0 and D3 (122 atoms): 2,064 s on 16 vCPUs (AMD EPYC).", "r²SCAN+rVV10 first steps from several poses in the DFT code, 3 runs (122 atoms): 180 to 414 s each on 8 vCPUs (AMD EPYC).", "r²SCAN+rVV10 relaxation, 4 runs (122 atoms): 45 to 368 s each on 8 vCPUs (AMD EPYC).", "r²SCAN+rVV10 single point, 3 runs (122 atoms): 115 to 198 s each on 8 vCPUs (AMD EPYC).", "rev-vdW-DF2 and RPBE single points (122 atoms): 56 s on 8 vCPUs (AMD EPYC).", "HSE06 single point (122 atoms): 13 s on one H200.", "ωB97M-V single point (122 atoms): 19 s on one H200."]}